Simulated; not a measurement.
{"formula": "Sc2Se3", "space_group": "C2/m", "property": "point defect", "of": {"defect": "Mg on Sc's site", "site": ["Sc", "2d", 0, 0.5, 0.5]}, "method": {"name": "DD-RSH-CAM supercell at one k-point, with the atoms held where r²SCAN left them after a search in PBEsol, and corrected for its size", "program": "VASP 6.6.1, with our DFT code for the band gap and the permittivities, and pydefect 0.10.1 for the correction", "known_error": "Four deep acceptors' levels were 0.4 to 1.2 eV deeper than measured."}, "notes": ["Only the nearest neighbours are listed, so longer bonds may be left out.", "A shallow level's depth isn't the hybrid's own, since the model takes its mass and permittivity from the study in r²SCAN."], "caution": "Some of these results are doubtful; see the notes after them.", "values": {"host_band_gap_eV": 1.65, "stable_charges": [0, -1], "transition_levels": [{"charges": "0/-1", "above_valence_band_eV": 0.01, "below_conduction_band_eV": 1.63, "kind": "shallow acceptor"}]}, "structure": {"cell": {"a": 6.67, "b": 11.542, "c": 6.666, "beta": 109.55}, "sites": [["Sc", "2a", 0, 0, 0], ["Sc", "2d", 0, 0.5, 0.5], ["Sc", "4g", 0, 0.3339, 0], ["Se", "4i", 0.2565, 0, 0.7514], ["Se", "8j", 0.2487, 0.3362, 0.7553]], "relaxed_in": "r²SCAN", "starting_structure": "a calculated one from the Alexandria database"}, "ground_state": {"method": "r²SCAN", "program": "our DFT code", "energy_above_hull_meV_per_atom": 0, "magnetic_order": "none"}, "notes_on_the_results": {"notes": ["Charges from +1 to −1 were calculated, in a supercell of 50 atoms whose images lie 10.9 Å apart. There, at one mean-value k-point, away from Γ, VASP relaxed eleven defect structures with PBEsol, and then, with r²SCAN, the best at each charge that the defect held. A relaxation stops, often at its first step in the second functional, once it is predicted to gain under 4 meV more in the first or 8 meV in the second, and that gain is counted. One that runs out of steps may have up to 50 meV left. The size correction (after Kumagai and Oba) uses a static permittivity of 22 to 24 by axis. Of three sites it is on the one that is lowest at a charge of −1, by 0.15 and 0.19 eV in PBEsol. Its other charges were started only there, and on another site its levels may differ.", "VASP then ran DD-RSH-CAM on three of the defect's structures and on the perfect cell, with the atoms held. Those are the states that were stable in r²SCAN or might become so, and the hybrid hasn't tested any other charge. The valence-band top is the perfect cell's highest level, moved by r²SCAN's step from its k-point to the true top, and the gap of 1.6 eV is DD-RSH-CAM's by our DFT code. DD-RSH-CAM's share of exact exchange falls from 100% at short range to 12% at long range, which is the inverse of the crystal's electronic permittivity, and is half way between at 0.4 Å.", "As the Fermi level rises through the gap, the defect's charge goes from 0 to −1. (0/−1) is shallow: no deeper state of its hole was found, and a hydrogen-like model with a calculated band mass of 0.47 free-electron masses binds it by roughly 0.012 eV. No positive state was found to be stable in the gap (though the crossing (+1/−1) lies only 0.22 eV inside the valence band).", "Counting from the valence-band top, the study from r²SCAN's energies, in HSE06's gap of 1.4 eV, has (0/−1) shallow, about 0.012 eV from the valence-band top by a hydrogen-like model.", "At a charge of −1, it has 6 Se at 2.72 Å, where Sc had 6 Se at 2.70 Å.", "In DD-RSH-CAM some of the charge is in a band at a charge of 0, so that state is left out.", "These further numbers aren't settled. A state at a charge of 0 isn't counted, since some of the charge is in a band. If it is counted, then by DD-RSH-CAM's own states, at +1, 0 and −1, (0/−1) lies 0.08 eV above the valence-band top. The energy of so spread a hole depends on the cell. At its one k-point, the perfect crystal's highest filled level lies 0.25 eV below the valence-band top, and the hole gains up to 0.20 eV by exchange with itself.", "Another form of this crystal is 2 meV per atom lower, so this one may be unstable to a distortion that this supercell can't hold.", "The remaining notes are on the crystal's structure and ground state.", "At its size, the gap in r²SCAN is typically 20 to 40% too narrow, by our tests, and can be under half the real one."]}, "run_times": {"this_property": ["Our DFT code, r²SCAN DFPT permittivity and Born charges with their ground state (10 atoms, 4×4×4 k-mesh, 6×6×6 k-mesh for the density and further k-points of its own for the field's response): 83 s on 16 vCPUs (AMD EPYC).", "Our DFT code, RPA@r²SCAN dielectric matrix at one q-point with its ground state (10 atoms, 3 k-points, 1,009 empty bands, 150 eV screening cutoff): 17 s on 16 vCPUs (AMD EPYC).", "Our DFT code, DD-RSH-CAM single point (10 atoms, 4×4×4 k-mesh): 96 s on 16 vCPUs (AMD EPYC).", "Our DFT code, r²SCAN single point (10 atoms, 36 k-points): 6 s on 4 vCPUs (AMD EPYC).", "Our DFT code, HSE06 single point (10 atoms, 4×4×4 k-mesh): 45 s on 16 vCPUs (AMD EPYC).", "Our DFT code, r²SCAN single point with band energies (10 atoms, 84 k-points, bands at 4 k-points): 13 s on 4 vCPUs (AMD EPYC).", "Our DFT code, r²SCAN DFPT Γ-point phonons, permittivity and Born charges with their ground state (10 atoms, 4×4×4 k-mesh, 6×6×6 k-mesh for the density and further k-points of its own for the field's response): 92 s on 16 vCPUs (AMD EPYC).", "pydefect, finite-size charge corrections, 12 runs: 2 to 3 s each on 4 vCPUs (AMD EPYC), summing to 33 s.", "Its runs, timed or not, include those on the perfect crystal, and the semilocal search for the defect's structures."]}}